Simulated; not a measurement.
{"formula": "Sc2ZrN3", "space_group": "P-3m1", "property": "orbital make-up of the electronic states", "method": {"name": "r²SCAN, with Löwdin's projections of the states", "program": "our DFT code", "known_error": "In our tests on 61 crystals, our DFT code and VASP agreed within 0.05 eV on a centre and 1 point on a share nine times in ten, but another choice of orbitals often changes a share by 10 to 60% of itself, and typically moves a centre by 0.1 eV, or by 0.3 for an early metal's d and 0.7 for a metal's p."}, "notes": ["Our DFT code projects the states on free atoms' orbitals, made orthogonal by Löwdin's method, and our own script averages over energy, so counts and shares are approximate.", "A shell's centre is the mean energy of the middle 80% of its filled states, over all its element's atoms, and its marks are the means around their 10% and 90% points. Its count includes its share of the bonds, so a formally empty shell has one too.", "What a shell has below the lowest energy that is counted, as in the 2s bands of N, O and F, is left out, so its count can be short.", "Energies are from the Fermi level, and states are counted down to −12 eV. A shell may have gaps between its marks, so its centre is a mean and needn't be a level. Weight in a distant band can pull a mark far out, and the centre too.", "Densities of states are of both spins, and are converged to about 5%, except beside narrow peaks and in dips. Those at the Fermi level are averaged over about 0.1 eV, so beside a steep edge they take in its tail.", "The rest of the states lies in shells that aren't named, such as most elements' outer s, or in no orbital, as between the atoms. Most metals' empty p shells aren't projected on, so their neighbours' counts and shares take in part of that weight.", "The d shell of Sc is wide enough to take in part of the neighbours' states, so its weight in the filled states and at the Fermi level can be too high."], "caution": "The crystal's structure or ground state is in some doubt; see the notes after the results.", "structure": {"cell": {"a": 3.2, "c": 7.842}, "sites": [["Sc", "2d", "1/3", "2/3", 0.3373], ["Zr", "1a", 0, 0, 0], ["N", "1b", 0, 0, 0.5], ["N", "2d", "1/3", "2/3", 0.8327]], "relaxed_in": "r²SCAN", "starting_structure": "a calculated one from the Open Quantum Materials Database"}, "values": {"filled_shells": {"Sc 3d": {"electrons_per_atom": 1.5, "centre_eV": -3.96, "lower_mark_eV": -5.7, "upper_mark_eV": -1.4}, "Zr 4d": {"electrons_per_atom": 2.3, "centre_eV": -4.43, "lower_mark_eV": -6.2, "upper_mark_eV": -0.7}, "N 2p": {"electrons_per_atom": 4.2, "centre_eV": -4.36, "lower_mark_eV": -5.9, "upper_mark_eV": -3.0}}, "states_at_the_fermi_level_per_eV_per_atom": 0.16, "mean_states_per_eV_per_atom_in_ranges_from_the_fermi_level": {"−1.5 to 0 eV": 0.11, "−0.3 to 0 eV": 0.15, "0 to 0.3 eV": 0.19, "0 to 1.5 eV": 0.28}, "shares_at_the_fermi_level_percent": {"Zr 4d": 43, "Sc 3d": 35, "N 2p": 20, "the rest": 2}, "states_at_the_fermi_level_per_eV_per_atom_of_its_element": {"Sc 3d": 0.17, "Zr 4d": 0.42, "N 2p": 0.064}}, "ground_state": {"method": "r²SCAN", "program": "our DFT code", "energy_above_hull_meV_per_atom": 11, "magnetic_order": "none"}, "notes_on_the_results": {"notes": ["Within 1.5 eV of the Fermi level the density of states, per eV and atom and averaged over about 0.1 eV, is highest (0.37) at the upper end of that range. Within 1.5 eV of the Fermi level it is lowest (0.035) at the lower end of that range.", "The remaining notes are on the crystal's structure and ground state.", "The crystal lies 11 meV per atom above another structure of this formula, one from Alexandria in space group Immm."]}, "run_times": {"this_property": ["Our DFT code, r²SCAN single point with density of states (6 atoms, 845 k-points, 5,184-point k-mesh for the density of states): 7 s on 16 vCPUs (AMD EPYC)."]}}